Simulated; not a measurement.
{"formula": "K2LiAl3F12", "space_group": "R-3m", "property": "band gap", "method": {"name": "HSE06, without phonons or spin–orbit coupling, but for the values that name the coupling", "program": "dft"}, "notes": ["Coordinates of k are in the reciprocal axes of the conventional cell."], "structure": {"cell": {"a": 6.922, "c": 16.924}, "sites": [["K", "6c", 0, 0, 0.3629], ["Li", "3a", 0, 0, 0], ["Al", "9d", 0.5, 0, 0.5], ["F", "18h", 0.1266, 0.8734, 0.1808], ["F", "18h", 0.1437, 0.8563, 0.9357]], "relaxed_in": "r²SCAN", "starting_structure": "a calculated one from the Alexandria database"}, "values": {"band_gap_eV": 8.97, "gap_type": "indirect", "valence_top_at": "zone-boundary point k = (0, 0.5, 1)", "conduction_bottom_at": "Γ", "least_direct_gap_eV": 9.18, "least_direct_gap_at": "Γ", "band_gap_with_spin_orbit_eV": 8.96}, "ground_state": {"method": "r²SCAN", "program": "dft", "energy_above_hull_meV_per_atom": 22, "band_gap_eV": 7.64, "magnetic_order": "none"}, "notes_on_the_results": {"notes": ["The gap with spin–orbit coupling is HSE06's, less the 0.01 eV that the coupling takes from the gap in r²SCAN on this structure."], "on_the_method": {"known_error": "In our tests on 19 halides to which it gave over 6 eV, HSE06 was 2 eV narrower than the measured gap on average."}}, "run_times": {"this_property": ["HSE06 single point with band energies (18 atoms, 3×3×3 k-mesh, bands at 4 k-points): 9 s on 16 vCPUs (AMD EPYC).", "r²SCAN+SOC single point with band energies (18 atoms, 50 k-points, with a search for the band edges over many further k-points): 6 s on 16 vCPUs (AMD EPYC).", "Together these used 4.0 vCPU-minutes.", "Of these, the runs added for a study of the band edges with spin–orbit coupling (methods run: r²SCAN+SOC) used 96 vCPU-seconds.", "A calculation may also rest on runs that weren't added for it."]}}